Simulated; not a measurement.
{"material": "amorphous Lu₀.₆Si₀.₄O₁.₇ on GaN", "family": "amorphous insulators on GaN and silicon carbide", "design": {"channel": "GaN", "host": "Lu", "guest": "Si", "share": 0.4, "nitrogen": 0}, "what": "one periodic stack of amorphous Lu₀.₆Si₀.₄O₁.₇ and GaN(0001), with two interfaces", "formula": "Ga120Lu24H18N120O77Si16", "method": "Quenched from the melt with the learned potential PET-MAD, and partly relaxed in r²SCAN with the channel's inner planes held. The barriers use this stack's line-up, HSE06 edges for the channel, and dielectric-dependent PBE0 edges for the vibrating glass. The channel is two mirrored halves, whose backs are capped with hydrogen and face each other across a gap.", "check_against_measurements": {"summary": "Barriers for holes were compared with 18 photoemission values from three groups, mostly of simple oxides on GaN. A change of insulator within one group's values was 0.63 eV off, against 1.03 eV for predicting no change, but among the metal oxides alone it was hardly better than predicting no change. Barriers for electrons failed the same check (1.6 eV off, no better than no change), and oxynitrides, the interface's own dipole and the other properties are unchecked.", "properties": {"barrier for holes": {"bar": "missed, with an error in a change of 0.63 eV, where 0.5 was allowed and predicting no change gives 1.03", "least_change_taken_as_resolved": "0.65 eV"}}, "failed": {"barrier for electrons": "an error in a change of 1.63 eV, against a bar of 0.50 and 1.60 for predicting no change"}}, "known_limit": "Against 12 measured cases on GaN and SiC, ten of this method's conduction edges were within about 0.8 eV, as often high as low. MgO's was about 3 eV too low, and that of an oxide of Al and Ti 1.5 eV too high. So a change in the barrier for electrons between insulators was no better than predicting none.", "caveats": ["By our own rule, a cell is partly crystallised if its cations' strongest Bragg peak is over half a perfect crystal's. Glassy ones have 0.15 to 0.4 of it, and some lie between.", "The hybrid's gaps of these glasses can miss those of real films by about 2 eV either way. Silica's is 9.9 eV against a measured 8.9 (Afanas'ev and Stesmans, 2000), and MgO's barriers on GaN are 2.3 eV for holes and 0.1 for electrons, against a measured 1.2 and 2.8 (Supardan and colleagues, 2019)."], "quench_ps": 13.8, "partly_crystallised": false, "strongest_bragg_peak_of_the_cations": 0.302, "barriers_ev": {"electrons": 2.184, "holes": 1.456}, "r2scan_gap_at_one_k_point_ev": 2.338, "largest_force_left_ev_angstrom": 0.091, "structure_from_learned_potential": {"lattice_angstrom": [[9.567, 5.524, 0.0], [-9.567, 5.524, 0.0], [0.0, 0.0, 45.044]], "sites_fractional": [["Ga", 0.9995, 0.4971, 0.6227], ["Ga", 0.1756, 0.8328, 0.6234], ["Ga", 0.0026, 0.0061, 0.6184], ["Ga", 0.1658, 0.3308, 0.6207], ["Ga", 0.3301, 0.6596, 0.623], ["Ga", 0.3323, 0.1588, 0.6199], ["Ga", 0.4971, 0.4897, 0.6232], ["Ga", 0.6718, 0.8305, 0.6232], ["Ga", 0.5046, 0.9966, 0.6244], ["Ga", 0.6664, 0.3309, 0.625], ["Ga", 0.842, 0.6734, 0.6221], ["Ga", 0.8353, 0.166, 0.6225], ["N", 0.167, 0.6628, 0.6089], ["N", 0.3397, 0.9943, 0.6075], ["N", 0.1721, 0.1708, 0.606], ["N", 0.3353, 0.4985, 0.6085], ["N", 0.5004, 0.8252, 0.6104], ["N", 0.5024, 0.3287, 0.6085], ["N", 0.6674, 0.6607, 0.6095], ["N", 0.8289, 0.9969, 0.6074], ["N", 0.6672, 0.1665, 0.6094], ["N", 0.8338, 0.5003, 0.6104], ["N", 0.0087, 0.8371, 0.6082], ["N", 0.9992, 0.333, 0.6074], ["Ga", 0.1668, 0.6663, 0.5653], ["Ga", 0.3344, 0.9987, 0.5649], ["Ga", 0.1679, 0.1679, 0.5637], ["Ga", 0.3339, 0.5001, 0.5651], ["Ga", 0.5, 0.8325, 0.5659], ["Ga", 0.501, 0.333, 0.5652], ["Ga", 0.6665, 0.6658, 0.5656], ["Ga", 0.8318, 0.9997, 0.5645], ["Ga", 0.6662, 0.1667, 0.5659], ["Ga", 0.8329, 0.4994, 0.5658], ["Ga", 0.0018, 0.8336, 0.5649], ["Ga", 0.9995, 0.3332, 0.5647], ["N", 0.0, 0.5, 0.551], ["N", 0.1667, 0.8333, 0.551], ["N", 0.0, 0.0, 0.551], ["N", 0.1667, 0.3333, 0.551], ["N", 0.3333, 0.6667, 0.551], ["N", 0.3333, 0.1667, 0.551], ["N", 0.5, 0.5, 0.551], ["N", 0.6667, 0.8333, 0.551], ["N", 0.5, 0.0, 0.551], ["N", 0.6667, 0.3333, 0.551], ["N", 0.8333, 0.6667, 0.551], ["N", 0.8333, 0.1667, 0.551], ["Ga", 0.0, 0.5, 0.5076], ["Ga", 0.1667, 0.8333, 0.5076], ["Ga", 0.0, 0.0, 0.5076], ["Ga", 0.1667, 0.3333, 0.5076], ["Ga", 0.3333, 0.6667, 0.5076], ["Ga", 0.3333, 0.1667, 0.5076], ["Ga", 0.5, 0.5, 0.5076], ["Ga", 0.6667, 0.8333, 0.5076], ["Ga", 0.5, 0.0, 0.5076], ["Ga", 0.6667, 0.3333, 0.5076], ["Ga", 0.8333, 0.6667, 0.5076], ["Ga", 0.8333, 0.1667, 0.5076], ["N", 0.1667, 0.6667, 0.4934], ["N", 0.3333, 1.0, 0.4934], ["N", 0.1667, 0.1667, 0.4934], ["N", 0.3333, 0.5, 0.4934], ["N", 0.5, 0.8333, 0.4934], ["N", 0.5, 0.3333, 0.4934], ["N", 0.6667, 0.6667, 0.4934], ["N", 0.8333, 1.0, 0.4934], ["N", 0.6667, 0.1667, 0.4934], ["N", 0.8333, 0.5, 0.4934], ["N", 0.0, 0.8333, 0.4934], ["N", 1.0, 0.3333, 0.4934], ["Ga", 0.1667, 0.6667, 0.4499], ["Ga", 0.3333, 1.0, 0.4499], ["Ga", 0.1667, 0.1667, 0.4499], ["Ga", 0.3333, 0.5, 0.4499], ["Ga", 0.5, 0.8333, 0.4499], ["Ga", 0.5, 0.3333, 0.4499], ["Ga", 0.6667, 0.6667, 0.4499], ["Ga", 0.8333, 1.0, 0.4499], ["Ga", 0.6667, 0.1667, 0.4499], ["Ga", 0.8333, 0.5, 0.4499], ["Ga", 0.0, 0.8333, 0.4499], ["Ga", 1.0, 0.3333, 0.4499], ["N", 0.0, 0.5, 0.4357], ["N", 0.1667, 0.8333, 0.4357], ["N", 0.0, 0.0, 0.4357], ["N", 0.1667, 0.3333, 0.4357], ["N", 0.3333, 0.6667, 0.4357], ["N", 0.3333, 0.1667, 0.4357], ["N", 0.5, 0.5, 0.4357], ["N", 0.6667, 0.8333, 0.4357], ["N", 0.5, 0.0, 0.4357], ["N", 0.6667, 0.3333, 0.4357], ["N", 0.8333, 0.6667, 0.4357], ["N", 0.8333, 0.1667, 0.4357], ["Ga", 0.0, 0.5, 0.3923], ["Ga", 0.1667, 0.8333, 0.3923], ["Ga", 0.0, 0.0, 0.3923], ["Ga", 0.1667, 0.3333, 0.3923], ["Ga", 0.3333, 0.6667, 0.3923], ["Ga", 0.3333, 0.1667, 0.3923], ["Ga", 0.5, 0.5, 0.3923], ["Ga", 0.6667, 0.8333, 0.3923], ["Ga", 0.5, 0.0, 0.3923], ["Ga", 0.6667, 0.3333, 0.3923], ["Ga", 0.8333, 0.6667, 0.3923], ["Ga", 0.8333, 0.1667, 0.3923], ["N", 0.1667, 0.6667, 0.3781], ["N", 0.3333, 1.0, 0.3781], ["N", 0.1667, 0.1667, 0.3781], ["N", 0.3333, 0.5, 0.3781], ["N", 0.5, 0.8333, 0.3781], ["N", 0.5, 0.3333, 0.3781], ["N", 0.6667, 0.6667, 0.3781], ["N", 0.8333, 1.0, 0.3781], ["N", 0.6667, 0.1667, 0.3781], ["N", 0.8333, 0.5, 0.3781], ["N", 0.0, 0.8333, 0.3781], ["N", 1.0, 0.3333, 0.3781], ["H", 0.3333, 1.0, 0.3554], ["H", 0.1667, 0.1667, 0.3554], ["H", 0.3333, 0.5, 0.3554], ["H", 0.5, 0.8333, 0.3554], ["H", 0.6667, 0.6667, 0.3554], ["H", 0.6667, 0.1667, 0.3554], ["H", 0.8333, 0.5, 0.3554], ["H", 0.0, 0.8333, 0.3554], ["H", 1.0, 0.3333, 0.3554], ["Ga", 0.9947, 0.5114, 0.9972], ["Ga", 0.1592, 0.8382, 0.0016], ["Ga", 0.9914, 0.0044, 0.0008], ["Ga", 0.1571, 0.3317, 0.0047], ["Ga", 0.3203, 0.6598, 0.0034], ["Ga", 0.3253, 0.1686, 0.9988], ["Ga", 0.4904, 0.5, 0.9987], ["Ga", 0.6613, 0.835, 0.0002], ["Ga", 0.4937, 0.9947, 0.0026], ["Ga", 0.6574, 0.3309, 0.9978], ["Ga", 0.8223, 0.6633, 0.0003], ["Ga", 0.8293, 0.1715, 0.0004], ["N", 0.1587, 0.6707, 0.0151], ["N", 0.3306, 0.004, 0.0145], ["N", 0.1601, 0.1656, 0.0153], ["N", 0.3264, 0.4967, 0.0161], ["N", 0.491, 0.8267, 0.0149], ["N", 0.4922, 0.3353, 0.0132], ["N", 0.6567, 0.6661, 0.0135], ["N", 0.826, 0.0023, 0.0147], ["N", 0.6606, 0.1644, 0.0141], ["N", 0.8246, 0.4964, 0.0137], ["N", 0.9885, 0.8349, 0.0141], ["N", 0.9946, 0.3431, 0.0142], ["Ga", 0.1646, 0.6664, 0.058], ["Ga", 0.3331, 0.0009, 0.0578], ["Ga", 0.1666, 0.1659, 0.0583], ["Ga", 0.3338, 0.4996, 0.0587], ["Ga", 0.4994, 0.8325, 0.0582], ["Ga", 0.4993, 0.3338, 0.0567], ["Ga", 0.6651, 0.6662, 0.0572], ["Ga", 0.8327, 0.0004, 0.0578], ["Ga", 0.6665, 0.1672, 0.0575], ["Ga", 0.8324, 0.4988, 0.057], ["Ga", 0.998, 0.8334, 0.0576], ["Ga", 0.9987, 0.3355, 0.0577], ["N", 0.0, 0.5, 0.0719], ["N", 0.1667, 0.8333, 0.0719], ["N", 0.0, 0.0, 0.0719], ["N", 0.1667, 0.3333, 0.0719], ["N", 0.3333, 0.6667, 0.0719], ["N", 0.3333, 0.1667, 0.0719], ["N", 0.5, 0.5, 0.0719], ["N", 0.6667, 0.8333, 0.0719], ["N", 0.5, 0.0, 0.0719], ["N", 0.6667, 0.3333, 0.0719], ["N", 0.8333, 0.6667, 0.0719], ["N", 0.8333, 0.1667, 0.0719], ["Ga", 0.0, 0.5, 0.1153], ["Ga", 0.1667, 0.8333, 0.1153], ["Ga", 0.0, 0.0, 0.1153], ["Ga", 0.1667, 0.3333, 0.1153], ["Ga", 0.3333, 0.6667, 0.1153], ["Ga", 0.3333, 0.1667, 0.1153], ["Ga", 0.5, 0.5, 0.1153], ["Ga", 0.6667, 0.8333, 0.1153], ["Ga", 0.5, 0.0, 0.1153], ["Ga", 0.6667, 0.3333, 0.1153], ["Ga", 0.8333, 0.6667, 0.1153], ["Ga", 0.8333, 0.1667, 0.1153], ["N", 0.1667, 0.6667, 0.1295], ["N", 0.3333, 1.0, 0.1295], ["N", 0.1667, 0.1667, 0.1295], ["N", 0.3333, 0.5, 0.1295], ["N", 0.5, 0.8333, 0.1295], ["N", 0.5, 0.3333, 0.1295], ["N", 0.6667, 0.6667, 0.1295], ["N", 0.8333, 1.0, 0.1295], ["N", 0.6667, 0.1667, 0.1295], ["N", 0.8333, 0.5, 0.1295], ["N", 0.0, 0.8333, 0.1295], ["N", 1.0, 0.3333, 0.1295], ["Ga", 0.1667, 0.6667, 0.173], ["Ga", 0.3333, 1.0, 0.173], ["Ga", 0.1667, 0.1667, 0.173], ["Ga", 0.3333, 0.5, 0.173], ["Ga", 0.5, 0.8333, 0.173], ["Ga", 0.5, 0.3333, 0.173], ["Ga", 0.6667, 0.6667, 0.173], ["Ga", 0.8333, 1.0, 0.173], ["Ga", 0.6667, 0.1667, 0.173], ["Ga", 0.8333, 0.5, 0.173], ["Ga", 0.0, 0.8333, 0.173], ["Ga", 1.0, 0.3333, 0.173], ["N", 0.0, 0.5, 0.1872], ["N", 0.1667, 0.8333, 0.1872], ["N", 0.0, 0.0, 0.1872], ["N", 0.1667, 0.3333, 0.1872], ["N", 0.3333, 0.6667, 0.1872], ["N", 0.3333, 0.1667, 0.1872], ["N", 0.5, 0.5, 0.1872], ["N", 0.6667, 0.8333, 0.1872], ["N", 0.5, 0.0, 0.1872], ["N", 0.6667, 0.3333, 0.1872], ["N", 0.8333, 0.6667, 0.1872], ["N", 0.8333, 0.1667, 0.1872], ["Ga", 0.0, 0.5, 0.2306], ["Ga", 0.1667, 0.8333, 0.2306], ["Ga", 0.0, 0.0, 0.2306], ["Ga", 0.1667, 0.3333, 0.2306], ["Ga", 0.3333, 0.6667, 0.2306], ["Ga", 0.3333, 0.1667, 0.2306], ["Ga", 0.5, 0.5, 0.2306], ["Ga", 0.6667, 0.8333, 0.2306], ["Ga", 0.5, 0.0, 0.2306], ["Ga", 0.6667, 0.3333, 0.2306], ["Ga", 0.8333, 0.6667, 0.2306], ["Ga", 0.8333, 0.1667, 0.2306], ["N", 0.1667, 0.6667, 0.2448], ["N", 0.3333, 1.0, 0.2448], ["N", 0.1667, 0.1667, 0.2448], ["N", 0.3333, 0.5, 0.2448], ["N", 0.5, 0.8333, 0.2448], ["N", 0.5, 0.3333, 0.2448], ["N", 0.6667, 0.6667, 0.2448], ["N", 0.8333, 1.0, 0.2448], ["N", 0.6667, 0.1667, 0.2448], ["N", 0.8333, 0.5, 0.2448], ["N", 0.0, 0.8333, 0.2448], ["N", 1.0, 0.3333, 0.2448], ["H", 0.3333, 1.0, 0.2675], ["H", 0.1667, 0.1667, 0.2675], ["H", 0.3333, 0.5, 0.2675], ["H", 0.5, 0.8333, 0.2675], ["H", 0.6667, 0.6667, 0.2675], ["H", 0.6667, 0.1667, 0.2675], ["H", 0.8333, 0.5, 0.2675], ["H", 0.0, 0.8333, 0.2675], ["H", 1.0, 0.3333, 0.2675], ["Lu", 0.1207, 0.9812, 0.9324], ["Si", 0.1129, 0.7482, 0.7422], ["O", 0.8679, 0.1961, 0.9606], ["Si", 0.5332, 0.8216, 0.7542], ["O", 0.3089, 0.1223, 0.6593], ["O", 0.2815, 0.9557, 0.9123], ["O", 0.5413, 0.9686, 0.7622], ["O", 0.2604, 0.5972, 0.9643], ["Si", 0.1431, 0.4819, 0.6771], ["Si", 0.6898, 0.6858, 0.7793], ["O", 0.8288, 0.144, 0.7227], ["O", 0.465, 0.4556, 0.6636], ["O", 0.5011, 0.7951, 0.7187], ["O", 0.8823, 0.7132, 0.6638], ["O", 0.05, 0.3912, 0.7774], ["O", 0.9079, 0.9044, 0.7044], ["Lu", 0.3134, 0.0022, 0.8664], ["O", 0.4036, 0.7082, 0.7754], ["O", 0.4254, 0.2853, 0.7413], ["O", 0.2864, 0.4841, 0.9132], ["Lu", 0.4588, 0.123, 0.9391], ["O", 0.687, 0.3741, 0.842], ["O", 0.0393, 0.0907, 0.7705], ["Si", 0.2828, 0.476, 0.9481], ["Si", 0.8891, 0.6054, 0.9384], ["O", 0.3486, 0.05, 0.7751], ["O", 0.5918, 0.906, 0.8243], ["O", 0.6191, 0.2895, 0.9593], ["O", 0.895, 0.7462, 0.8543], ["O", 0.8137, 0.4919, 0.9134], ["Lu", 0.8019, 0.4854, 0.7692], ["O", 0.6873, 0.7992, 0.6646], ["Si", 0.8962, 0.7994, 0.8882], ["O", 0.0079, 0.0398, 0.6573], ["Si", 0.4444, 0.4325, 0.7519], ["Lu", 0.231, 0.5289, 0.7497], ["O", 0.7915, 0.6338, 0.9606], ["O", 0.1516, 0.6591, 0.8932], ["O", 0.7286, 0.7466, 0.8927], ["O", 0.7282, 0.3553, 0.7291], ["O", 0.222, 0.7039, 0.7287], ["Lu", 0.6846, 0.7912, 0.8466], ["O", 0.3345, 0.418, 0.7772], ["O", 0.1518, 0.8494, 0.9619], ["O", 0.6611, 0.8591, 0.9597], ["O", 0.6736, 0.808, 0.7626], ["Si", 0.3592, 0.3187, 0.8627], ["O", 0.1496, 0.3254, 0.9611], ["Lu", 0.038, 0.1791, 0.8658], ["O", 0.7669, 0.1501, 0.7994], ["Si", 0.0428, 0.4359, 0.8129], ["O", 0.9454, 0.5115, 0.8083], ["O", 0.1129, 0.424, 0.7107], ["O", 0.698, 0.6298, 0.7027], ["O", 0.448, 0.7617, 0.9223], ["Si", 0.5532, 0.2784, 0.8219], ["O", 0.2052, 0.563, 0.8213], ["O", 0.0124, 0.2038, 0.9109], ["Lu", 0.2917, 0.6936, 0.8627], ["Si", 0.5651, 0.8967, 0.9399], ["Lu", 0.9923, 0.1631, 0.6918], ["O", 0.9994, 0.574, 0.957], ["O", 0.4781, 0.9552, 0.9605], ["Si", 0.7328, 0.059, 0.8288], ["O", 0.2997, 0.1471, 0.9581], ["O", 0.6475, 0.0188, 0.9148], ["O", 0.2998, 0.6233, 0.6678], ["O", 0.2212, 0.8283, 0.8362], ["O", 0.6104, 0.5375, 0.7603], ["O", 0.7113, 0.1265, 0.8602], ["O", 0.5302, 0.9801, 0.6643], ["O", 0.397, 0.4984, 0.7252], ["O", 0.4657, 0.1115, 0.8294], ["Lu", 0.508, 0.607, 0.9072], ["O", 0.0142, 0.506, 0.6654], ["Lu", 0.6606, 0.3762, 0.8859], ["O", 0.1564, 0.8961, 0.7258], ["O", 0.8439, 0.1787, 0.6626], ["Lu", 0.3748, 0.9031, 0.7983], ["Lu", 0.4143, 0.2696, 0.6907], ["O", 0.14, 0.7718, 0.7779], ["Lu", 0.0097, 0.7229, 0.8181], ["O", 0.2532, 0.159, 0.8715], ["Lu", 0.2024, 0.0875, 0.7514], ["Lu", 0.8248, 0.5168, 0.6943], ["Lu", 0.3606, 0.8751, 0.6955], ["Lu", 0.5405, 0.1638, 0.753], ["O", 0.1989, 0.8356, 0.6642], ["O", 0.6105, 0.3173, 0.7882], ["O", 0.5353, 0.1582, 0.893], ["Si", 0.9951, 0.1888, 0.9456], ["O", 0.1436, 0.3493, 0.661], ["O", 0.8398, 0.6971, 0.7856], ["O", 0.4838, 0.4069, 0.8871], ["O", 0.9538, 0.6228, 0.7343], ["O", 0.4707, 0.6515, 0.8616], ["Si", 0.8001, 0.7758, 0.6849], ["Lu", 0.2252, 0.7391, 0.9335], ["Lu", 0.1154, 0.9621, 0.6822], ["O", 0.9996, 0.0514, 0.9596], ["O", 0.4405, 0.3366, 0.8303], ["Lu", 0.685, 0.1607, 0.6909], ["O", 0.6079, 0.6496, 0.8107], ["O", 0.438, 0.5028, 0.9584], ["Si", 0.5888, 0.0468, 0.8839], ["O", 0.4664, 0.0966, 0.7091], ["O", 0.0022, 0.9658, 0.8899], ["O", 0.1918, 0.1588, 0.7073], ["O", 0.8482, 0.0141, 0.8406], ["O", 0.6708, 0.3365, 0.6673], ["Lu", 0.3812, 0.5218, 0.8191], ["O", 0.9612, 0.753, 0.9169], ["Lu", 0.9086, 0.1672, 0.7664], ["O", 0.9969, 0.3119, 0.8361], ["O", 0.4499, 0.9114, 0.8725], ["O", 0.2552, 0.3746, 0.8538], ["Lu", 0.5008, 0.6341, 0.6892]]}, "structure_after_r2scan": {"lattice_angstrom": [[9.567, 5.524, 0.0], [-9.567, 5.524, 0.0], [0.0, 0.0, 45.044]], "sites_fractional": [["Ga", 0.0022, 0.4966, 0.6231], ["Ga", 0.1787, 0.8323, 0.6237], ["Ga", 0.0052, 0.0051, 0.6185], ["Ga", 0.1679, 0.33, 0.6209], ["Ga", 0.3327, 0.6593, 0.6233], ["Ga", 0.3351, 0.1588, 0.6203], ["Ga", 0.4997, 0.4891, 0.6232], ["Ga", 0.6741, 0.8299, 0.6233], ["Ga", 0.5074, 0.9965, 0.6245], ["Ga", 0.6698, 0.3311, 0.6252], ["Ga", 0.845, 0.6734, 0.6223], ["Ga", 0.8378, 0.1651, 0.6226], ["N", 0.1694, 0.6621, 0.609], ["N", 0.3422, 0.9943, 0.6076], ["N", 0.1748, 0.1707, 0.6061], ["N", 0.3374, 0.4979, 0.6085], ["N", 0.5028, 0.8249, 0.6103], ["N", 0.5051, 0.3281, 0.6086], ["N", 0.6703, 0.6606, 0.6095], ["N", 0.8316, 0.9962, 0.6074], ["N", 0.6701, 0.1665, 0.6094], ["N", 0.8371, 0.5006, 0.6104], ["N", 0.0117, 0.8366, 0.6082], ["N", 0.0016, 0.3327, 0.6075], ["Ga", 0.167, 0.6663, 0.5655], ["Ga", 0.3346, 0.9987, 0.5651], ["Ga", 0.1683, 0.1681, 0.5639], ["Ga", 0.334, 0.5001, 0.5653], ["Ga", 0.5002, 0.8324, 0.5661], ["Ga", 0.5012, 0.3329, 0.5654], ["Ga", 0.6668, 0.6657, 0.5658], ["Ga", 0.832, 0.9997, 0.5647], ["Ga", 0.6665, 0.1667, 0.5661], ["Ga", 0.8333, 0.4994, 0.566], ["Ga", 0.0021, 0.8336, 0.565], ["Ga", 0.9997, 0.3332, 0.5649], ["N", 0.0, 0.5, 0.551], ["N", 0.1667, 0.8333, 0.551], ["N", 0.0, 0.0, 0.551], ["N", 0.1667, 0.3333, 0.551], ["N", 0.3333, 0.6667, 0.551], ["N", 0.3333, 0.1667, 0.551], ["N", 0.5, 0.5, 0.551], ["N", 0.6667, 0.8333, 0.551], ["N", 0.5, 0.0, 0.551], ["N", 0.6667, 0.3333, 0.551], ["N", 0.8333, 0.6667, 0.551], ["N", 0.8333, 0.1667, 0.551], ["Ga", 0.0, 0.5, 0.5076], ["Ga", 0.1667, 0.8333, 0.5076], ["Ga", 0.0, 0.0, 0.5076], ["Ga", 0.1667, 0.3333, 0.5076], ["Ga", 0.3333, 0.6667, 0.5076], ["Ga", 0.3333, 0.1667, 0.5076], ["Ga", 0.5, 0.5, 0.5076], ["Ga", 0.6667, 0.8333, 0.5076], ["Ga", 0.5, 0.0, 0.5076], ["Ga", 0.6667, 0.3333, 0.5076], ["Ga", 0.8333, 0.6667, 0.5076], ["Ga", 0.8333, 0.1667, 0.5076], ["N", 0.1667, 0.6667, 0.4934], ["N", 0.3333, 1.0, 0.4934], ["N", 0.1667, 0.1667, 0.4934], ["N", 0.3333, 0.5, 0.4934], ["N", 0.5, 0.8333, 0.4934], ["N", 0.5, 0.3333, 0.4934], ["N", 0.6667, 0.6667, 0.4934], ["N", 0.8333, 1.0, 0.4934], ["N", 0.6667, 0.1667, 0.4934], ["N", 0.8333, 0.5, 0.4934], ["N", 0.0, 0.8333, 0.4934], ["N", 1.0, 0.3333, 0.4934], ["Ga", 0.1667, 0.6667, 0.4499], ["Ga", 0.3333, 1.0, 0.4499], ["Ga", 0.1667, 0.1667, 0.4499], ["Ga", 0.3333, 0.5, 0.4499], ["Ga", 0.5, 0.8333, 0.4499], ["Ga", 0.5, 0.3333, 0.4499], ["Ga", 0.6667, 0.6667, 0.4499], ["Ga", 0.8333, 1.0, 0.4499], ["Ga", 0.6667, 0.1667, 0.4499], ["Ga", 0.8333, 0.5, 0.4499], ["Ga", 0.0, 0.8333, 0.4499], ["Ga", 1.0, 0.3333, 0.4499], ["N", 0.0, 0.5, 0.4357], ["N", 0.1667, 0.8333, 0.4357], ["N", 0.0, 0.0, 0.4357], ["N", 0.1667, 0.3333, 0.4357], ["N", 0.3333, 0.6667, 0.4357], ["N", 0.3333, 0.1667, 0.4357], ["N", 0.5, 0.5, 0.4357], ["N", 0.6667, 0.8333, 0.4357], ["N", 0.5, 0.0, 0.4357], ["N", 0.6667, 0.3333, 0.4357], ["N", 0.8333, 0.6667, 0.4357], ["N", 0.8333, 0.1667, 0.4357], ["Ga", 0.0, 0.5, 0.3923], ["Ga", 0.1667, 0.8333, 0.3923], ["Ga", 0.0, 0.0, 0.3923], ["Ga", 0.1667, 0.3333, 0.3923], ["Ga", 0.3333, 0.6667, 0.3923], ["Ga", 0.3333, 0.1667, 0.3923], ["Ga", 0.5, 0.5, 0.3923], ["Ga", 0.6667, 0.8333, 0.3923], ["Ga", 0.5, 0.0, 0.3923], ["Ga", 0.6667, 0.3333, 0.3923], ["Ga", 0.8333, 0.6667, 0.3923], ["Ga", 0.8333, 0.1667, 0.3923], ["N", 0.1667, 0.6667, 0.3781], ["N", 0.3333, 1.0, 0.3781], ["N", 0.1667, 0.1667, 0.3781], ["N", 0.3333, 0.5, 0.3781], ["N", 0.5, 0.8333, 0.3781], ["N", 0.5, 0.3333, 0.3781], ["N", 0.6667, 0.6667, 0.3781], ["N", 0.8333, 1.0, 0.3781], ["N", 0.6667, 0.1667, 0.3781], ["N", 0.8333, 0.5, 0.3781], ["N", 0.0, 0.8333, 0.3781], ["N", 1.0, 0.3333, 0.3781], ["H", 0.3333, 1.0, 0.3554], ["H", 0.1667, 0.1667, 0.3554], ["H", 0.3333, 0.5, 0.3554], ["H", 0.5, 0.8333, 0.3554], ["H", 0.6667, 0.6667, 0.3554], ["H", 0.6667, 0.1667, 0.3554], ["H", 0.8333, 0.5, 0.3554], ["H", 0.0, 0.8333, 0.3554], ["H", 1.0, 0.3333, 0.3554], ["Ga", 0.998, 0.5141, 0.9973], ["Ga", 0.162, 0.8406, 0.0013], ["Ga", 0.9944, 0.0059, 0.0004], ["Ga", 0.1603, 0.3339, 0.0044], ["Ga", 0.3235, 0.6616, 0.0033], ["Ga", 0.3285, 0.1706, 0.9987], ["Ga", 0.4934, 0.5018, 0.9988], ["Ga", 0.6645, 0.8365, 0.0004], ["Ga", 0.497, 0.9962, 0.0026], ["Ga", 0.6613, 0.3336, 0.9976], ["Ga", 0.8254, 0.6656, 0.0], ["Ga", 0.8326, 0.1738, 0.0002], ["N", 0.1622, 0.6731, 0.015], ["N", 0.3341, 0.006, 0.0144], ["N", 0.1629, 0.1676, 0.0151], ["N", 0.329, 0.4983, 0.0161], ["N", 0.494, 0.8284, 0.015], ["N", 0.4956, 0.3371, 0.0132], ["N", 0.6598, 0.6676, 0.0136], ["N", 0.8293, 0.0044, 0.0146], ["N", 0.6636, 0.1663, 0.0139], ["N", 0.828, 0.4992, 0.0137], ["N", 0.9912, 0.8369, 0.014], ["N", 0.9978, 0.3452, 0.0142], ["Ga", 0.1649, 0.6668, 0.0579], ["Ga", 0.3335, 0.0012, 0.0576], ["Ga", 0.1668, 0.1661, 0.0581], ["Ga", 0.3339, 0.4997, 0.0587], ["Ga", 0.4996, 0.8327, 0.0582], ["Ga", 0.4996, 0.3339, 0.0566], ["Ga", 0.6655, 0.6663, 0.0572], ["Ga", 0.8331, 0.0007, 0.0577], ["Ga", 0.6668, 0.1675, 0.0573], ["Ga", 0.8327, 0.4991, 0.0569], ["Ga", 0.9982, 0.8336, 0.0574], ["Ga", 0.9989, 0.3357, 0.0576], ["N", 0.0, 0.5, 0.0719], ["N", 0.1667, 0.8333, 0.0719], ["N", 0.0, 0.0, 0.0719], ["N", 0.1667, 0.3333, 0.0719], ["N", 0.3333, 0.6667, 0.0719], ["N", 0.3333, 0.1667, 0.0719], ["N", 0.5, 0.5, 0.0719], ["N", 0.6667, 0.8333, 0.0719], ["N", 0.5, 0.0, 0.0719], ["N", 0.6667, 0.3333, 0.0719], ["N", 0.8333, 0.6667, 0.0719], ["N", 0.8333, 0.1667, 0.0719], ["Ga", 0.0, 0.5, 0.1153], ["Ga", 0.1667, 0.8333, 0.1153], ["Ga", 0.0, 0.0, 0.1153], ["Ga", 0.1667, 0.3333, 0.1153], ["Ga", 0.3333, 0.6667, 0.1153], ["Ga", 0.3333, 0.1667, 0.1153], ["Ga", 0.5, 0.5, 0.1153], ["Ga", 0.6667, 0.8333, 0.1153], ["Ga", 0.5, 0.0, 0.1153], ["Ga", 0.6667, 0.3333, 0.1153], ["Ga", 0.8333, 0.6667, 0.1153], ["Ga", 0.8333, 0.1667, 0.1153], ["N", 0.1667, 0.6667, 0.1295], ["N", 0.3333, 1.0, 0.1295], ["N", 0.1667, 0.1667, 0.1295], ["N", 0.3333, 0.5, 0.1295], ["N", 0.5, 0.8333, 0.1295], ["N", 0.5, 0.3333, 0.1295], ["N", 0.6667, 0.6667, 0.1295], ["N", 0.8333, 1.0, 0.1295], ["N", 0.6667, 0.1667, 0.1295], ["N", 0.8333, 0.5, 0.1295], ["N", 0.0, 0.8333, 0.1295], ["N", 1.0, 0.3333, 0.1295], ["Ga", 0.1667, 0.6667, 0.173], ["Ga", 0.3333, 1.0, 0.173], ["Ga", 0.1667, 0.1667, 0.173], ["Ga", 0.3333, 0.5, 0.173], ["Ga", 0.5, 0.8333, 0.173], ["Ga", 0.5, 0.3333, 0.173], ["Ga", 0.6667, 0.6667, 0.173], ["Ga", 0.8333, 1.0, 0.173], ["Ga", 0.6667, 0.1667, 0.173], ["Ga", 0.8333, 0.5, 0.173], ["Ga", 0.0, 0.8333, 0.173], ["Ga", 1.0, 0.3333, 0.173], ["N", 0.0, 0.5, 0.1872], ["N", 0.1667, 0.8333, 0.1872], ["N", 0.0, 0.0, 0.1872], ["N", 0.1667, 0.3333, 0.1872], ["N", 0.3333, 0.6667, 0.1872], ["N", 0.3333, 0.1667, 0.1872], ["N", 0.5, 0.5, 0.1872], ["N", 0.6667, 0.8333, 0.1872], ["N", 0.5, 0.0, 0.1872], ["N", 0.6667, 0.3333, 0.1872], ["N", 0.8333, 0.6667, 0.1872], ["N", 0.8333, 0.1667, 0.1872], ["Ga", 0.0, 0.5, 0.2306], ["Ga", 0.1667, 0.8333, 0.2306], ["Ga", 0.0, 0.0, 0.2306], ["Ga", 0.1667, 0.3333, 0.2306], ["Ga", 0.3333, 0.6667, 0.2306], ["Ga", 0.3333, 0.1667, 0.2306], ["Ga", 0.5, 0.5, 0.2306], ["Ga", 0.6667, 0.8333, 0.2306], ["Ga", 0.5, 0.0, 0.2306], ["Ga", 0.6667, 0.3333, 0.2306], ["Ga", 0.8333, 0.6667, 0.2306], ["Ga", 0.8333, 0.1667, 0.2306], ["N", 0.1667, 0.6667, 0.2448], ["N", 0.3333, 1.0, 0.2448], ["N", 0.1667, 0.1667, 0.2448], ["N", 0.3333, 0.5, 0.2448], ["N", 0.5, 0.8333, 0.2448], ["N", 0.5, 0.3333, 0.2448], ["N", 0.6667, 0.6667, 0.2448], ["N", 0.8333, 1.0, 0.2448], ["N", 0.6667, 0.1667, 0.2448], ["N", 0.8333, 0.5, 0.2448], ["N", 0.0, 0.8333, 0.2448], ["N", 1.0, 0.3333, 0.2448], ["H", 0.3333, 1.0, 0.2675], ["H", 0.1667, 0.1667, 0.2675], ["H", 0.3333, 0.5, 0.2675], ["H", 0.5, 0.8333, 0.2675], ["H", 0.6667, 0.6667, 0.2675], ["H", 0.6667, 0.1667, 0.2675], ["H", 0.8333, 0.5, 0.2675], ["H", 0.0, 0.8333, 0.2675], ["H", 1.0, 0.3333, 0.2675], ["Lu", 0.1337, 0.993, 0.9313], ["Si", 0.1208, 0.7485, 0.7429], ["O", 0.8736, 0.1989, 0.9605], ["Si", 0.5447, 0.8237, 0.7542], ["O", 0.3162, 0.1255, 0.6597], ["O", 0.2938, 0.9605, 0.9126], ["O", 0.5558, 0.9719, 0.762], ["O", 0.269, 0.6027, 0.964], ["Si", 0.1486, 0.4818, 0.6773], ["Si", 0.701, 0.6865, 0.7794], ["O", 0.8399, 0.1498, 0.7227], ["O", 0.4719, 0.4558, 0.6635], ["O", 0.5101, 0.7961, 0.7187], ["O", 0.8885, 0.7144, 0.6637], ["O", 0.0624, 0.3978, 0.7779], ["O", 0.9128, 0.9057, 0.7043], ["Lu", 0.3266, 0.0046, 0.8664], ["O", 0.4141, 0.7119, 0.7752], ["O", 0.4344, 0.2855, 0.7419], ["O", 0.2967, 0.488, 0.913], ["Lu", 0.4698, 0.1291, 0.9391], ["O", 0.6994, 0.3782, 0.8427], ["O", 0.0519, 0.0998, 0.771], ["Si", 0.29, 0.4804, 0.9478], ["Si", 0.9005, 0.6151, 0.9384], ["O", 0.3571, 0.0474, 0.7752], ["O", 0.6038, 0.9099, 0.8239], ["O", 0.632, 0.298, 0.9588], ["O", 0.903, 0.7524, 0.8545], ["O", 0.832, 0.5041, 0.9129], ["Lu", 0.8123, 0.4853, 0.77], ["O", 0.6923, 0.7987, 0.6645], ["Si", 0.9063, 0.8071, 0.8884], ["O", 0.0151, 0.0384, 0.6572], ["Si", 0.4556, 0.4337, 0.7525], ["Lu", 0.2428, 0.5314, 0.7501], ["O", 0.7987, 0.6397, 0.9601], ["O", 0.1614, 0.6637, 0.8938], ["O", 0.7397, 0.7555, 0.8934], ["O", 0.7355, 0.356, 0.7295], ["O", 0.2319, 0.7071, 0.7293], ["Lu", 0.6964, 0.7949, 0.8463], ["O", 0.3477, 0.4217, 0.7779], ["O", 0.1582, 0.8589, 0.9619], ["O", 0.6653, 0.858, 0.9599], ["O", 0.6839, 0.8076, 0.7623], ["Si", 0.372, 0.3213, 0.8644], ["O", 0.1553, 0.3309, 0.961], ["Lu", 0.0478, 0.1831, 0.866], ["O", 0.7776, 0.157, 0.7996], ["Si", 0.0558, 0.4411, 0.8134], ["O", 0.957, 0.5146, 0.8092], ["O", 0.1242, 0.4291, 0.7111], ["O", 0.7041, 0.6305, 0.7027], ["O", 0.4544, 0.7653, 0.9221], ["Si", 0.5648, 0.2818, 0.8229], ["O", 0.2184, 0.5663, 0.8219], ["O", 0.0212, 0.2102, 0.911], ["Lu", 0.3045, 0.6959, 0.864], ["Si", 0.5726, 0.8988, 0.9398], ["Lu", 0.9979, 0.16, 0.6921], ["O", 0.009, 0.583, 0.9575], ["O", 0.4867, 0.9594, 0.9603], ["Si", 0.7442, 0.0629, 0.8286], ["O", 0.3109, 0.1558, 0.9579], ["O", 0.6604, 0.02, 0.9151], ["O", 0.3048, 0.6228, 0.6676], ["O", 0.2318, 0.8292, 0.8367], ["O", 0.6221, 0.5378, 0.7606], ["O", 0.7258, 0.1289, 0.8605], ["O", 0.5357, 0.9812, 0.6642], ["O", 0.4083, 0.4983, 0.7255], ["O", 0.4778, 0.115, 0.83], ["Lu", 0.5202, 0.6117, 0.9078], ["O", 0.0182, 0.5042, 0.6657], ["Lu", 0.6755, 0.3809, 0.8868], ["O", 0.1614, 0.8956, 0.7264], ["O", 0.848, 0.1749, 0.6626], ["Lu", 0.3827, 0.8993, 0.7983], ["Lu", 0.4233, 0.2716, 0.6913], ["O", 0.1476, 0.7713, 0.7785], ["Lu", 0.0197, 0.7248, 0.819], ["O", 0.2703, 0.1623, 0.8742], ["Lu", 0.212, 0.09, 0.752], ["Lu", 0.8306, 0.5174, 0.6953], ["Lu", 0.369, 0.8772, 0.6961], ["Lu", 0.5504, 0.1644, 0.7538], ["O", 0.2068, 0.8372, 0.6642], ["O", 0.6189, 0.3195, 0.7889], ["O", 0.55, 0.1617, 0.8935], ["Si", 0.0019, 0.1933, 0.9457], ["O", 0.1465, 0.3477, 0.6611], ["O", 0.8511, 0.6984, 0.7859], ["O", 0.4975, 0.4117, 0.8884], ["O", 0.9624, 0.6226, 0.7348], ["O", 0.4842, 0.6543, 0.862], ["Si", 0.8056, 0.7762, 0.6849], ["Lu", 0.2334, 0.747, 0.9338], ["Lu", 0.1231, 0.9628, 0.6828], ["O", 0.0075, 0.056, 0.9594], ["O", 0.4518, 0.3391, 0.8316], ["Lu", 0.6929, 0.1627, 0.6913], ["O", 0.6183, 0.6515, 0.8107], ["O", 0.4439, 0.5048, 0.9586], ["Si", 0.6028, 0.05, 0.8843], ["O", 0.4748, 0.0982, 0.7094], ["O", 0.0115, 0.9738, 0.8894], ["O", 0.1984, 0.1595, 0.7078], ["O", 0.8607, 0.0181, 0.8395], ["O", 0.6784, 0.3379, 0.6673], ["Lu", 0.3924, 0.5216, 0.8201], ["O", 0.973, 0.7636, 0.9172], ["Lu", 0.9193, 0.1745, 0.7666], ["O", 0.0083, 0.3159, 0.8363], ["O", 0.4637, 0.9153, 0.8726], ["O", 0.266, 0.3742, 0.8549], ["Lu", 0.5059, 0.6336, 0.6893]]}, "definitions": "The barrier for holes is the channel's valence edge less the insulator's, and that for electrons is the insulator's conduction edge less the channel's. By our own rule, the glass's valence edge passes over one filled level for every 20 anions, which in oxides usually puts it 0.2 to 0.7 eV under the highest, and with nitrogen can put it further. Its conduction edge passes over up to as many empty levels that are spread over fewer than ten atoms.", "run_times": ["r²SCAN and HSE06 on the channel's crystal (4 atoms): 11 s on 16 vCPUs (Intel Xeon).", "melt, quench and vibrations of the glass with PET-MAD, 6 runs (108 atoms): 1,813 to 1,977 s each on 4 vCPUs (AMD EPYC, Intel Xeon).", "r²SCAN relaxation of the glass in the DFT code, 6 runs (108 atoms): 291 to 791 s each on 16 vCPUs (AMD EPYC).", "levels of the glass in the DFT code, once with HSE06 and twice with dielectric-dependent PBE0, 6 runs (108 atoms): 370 to 721 s each on 16 vCPUs (AMD EPYC, Intel Xeon).", "melt and quench of the insulator on the channel with PET-MAD, 10 runs (285 atoms): 726 to 1,690 s each on 16 vCPUs (AMD EPYC, Intel Xeon).", "r²SCAN relaxation of the stack in the DFT code, 10 runs (375 atoms): 449 to 918 s each on 16 vCPUs (AMD EPYC, Intel Xeon)."]}